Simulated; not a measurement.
{"formula": "NbCoRu2", "space_group": "Amm2", "property": "electric field gradients and quadrupole couplings", "method": {"name": "r²SCAN", "program": "dft", "known_error": "In our tests on 74 crystals, none a known magnet or with a U, 83 quadrupole couplings lay typically 10% from the measured ones, but small ones can be far off, and in four salts with nearly degenerate d orbitals Fe's Mössbauer splittings were mostly 1.6 to 3 times too large."}, "notes": ["The gradients are for atoms at rest. Vzz is the tensor's principal value of largest size. A coupling is the size of eQVzz/h, for the isotope's tabulated quadrupole moment Q (Stone, IAEA, INDC(NDS)-0833, 2021). A site's number counts its element's sites in the structure's order.", "The gradients are those of the magnetic state, whose order, uneven filling of the orbitals or slight distortion can give a site a gradient or an asymmetry that the structure's symmetry forbids. Where it makes a site's atoms differ, the largest is given. An NQR line leaves out the hyperfine field of that order, which would split it.", "The remaining notes are on the crystal's structure and ground state.", "r²SCAN puts the magnetic metals Cr, Fe and Co too low in energy beside many of their compounds, so one that has been made can seem unstable, most of all where that element is among its competing phases.", "r²SCAN can give a metal moments that are too large, or that the real one lacks, and can choose the wrong order."], "caution": "Some of these results are doubtful; see the notes after them.", "structure": {"cell": {"a": 4.328, "b": 5.493, "c": 9.363}, "sites": [["Nb", "2a", 0, 0, 0], ["Nb", "2b", 0.5, 0, 0.3272], ["Co", "4d", 0, 0.241, 0.7536], ["Ru", "2a", 0, 0, 0.5019], ["Ru", "2b", 0.5, 0, 0.8256], ["Ru", "4e", 0.5, 0.2453, 0.5845]], "relaxed_in": "r²SCAN", "starting_structure": "a calculated one, made by putting other elements into a structure from the Materials Project or the Crystallography Open Database and relaxing it with the learned potential PET-OMat"}, "values": {"sites": {"Nb1": {"Vzz_1e21_V_per_m2": -4.78, "asymmetry": 0.85, "Vzz_axis": "along a", "isotope": "93Nb", "quadrupole_coupling_size_MHz": 37.0, "highest_NQR_line_MHz": 5.79}, "Nb2": {"Vzz_1e21_V_per_m2": -0.7, "asymmetry": 0.94, "Vzz_axis": "along c", "isotope": "93Nb", "quadrupole_coupling_size_MHz": 5.4, "highest_NQR_line_MHz": 0.831}, "Co": {"Vzz_1e21_V_per_m2": 3.68, "asymmetry": 0.35, "isotope": "59Co", "quadrupole_coupling_size_MHz": 37.4, "highest_NQR_line_MHz": 7.91}, "Ru1": {"Vzz_1e21_V_per_m2": -3.15, "asymmetry": 0.94, "isotope": "101Ru", "quadrupole_coupling_size_MHz": 35.0, "highest_NQR_line_MHz": 9.36}, "Ru2": {"Vzz_1e21_V_per_m2": 2.55, "asymmetry": 0.76, "isotope": "101Ru", "quadrupole_coupling_size_MHz": 28.4, "highest_NQR_line_MHz": 7.81}, "Ru3": {"Vzz_1e21_V_per_m2": 3.7, "asymmetry": 0.0, "isotope": "101Ru", "quadrupole_coupling_size_MHz": 41.1, "highest_NQR_line_MHz": 12.3}}}, "ground_state": {"method": "r²SCAN", "program": "dft", "energy_above_hull_meV_per_atom": 112, "magnetic_order": "antiferromagnetic"}, "notes_on_the_results": {"notes": ["By Löwdin's projections, Nb1's d orbitals hold 4.29 electrons, and dxy + dx²−y² − (dxz + dyz)/2 − dz² is −0.06, with z along the axis of Vzz; Nb2's d orbitals hold 4.30 electrons, and dxy + dx²−y² − (dxz + dyz)/2 − dz² is +0.01, with z along the axis of Vzz. These counts move charge from anions to cations, so they compare only between sites with like neighbours, and to about 0.03 electron. A positive imbalance makes Vzz more positive, but uneven p orbitals, which aren't counted, often outweigh it.", "At Co, Ru1, Ru2 and Ru3, a coarser mesh of k-points may change the gradient by up to a quarter, or by 0.04 × 10²¹ V/m² where it is small.", "Where the asymmetry is near 1, Vzz's sign and axis say little."]}, "run_times": {"this_property": ["r²SCAN single point with electric field gradients, 2 runs (16 atoms, spin-polarised): 1.7 min (392 k-points) and 4.1 min (880 k-points) on 16 vCPUs (AMD EPYC).", "r²SCAN single point (16 atoms, 392 k-points, spin-polarised): 2.1 min on 16 vCPUs (AMD EPYC).", "Together these used 2.1 vCPU-hours."]}}